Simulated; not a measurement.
{"formula": "C10H11NO2", "space_group": "P-1", "property": "relaxed structure and formation energy", "method": {"name": "r²SCAN+rVV10", "program": "dft", "known_error": "On molecular and organic crystals with hydrogen in our tests, none with a Hubbard U, it put 14 formation energies 0.1 eV per atom below their measured enthalpies, and made volumes 5% too small, on average. Its competing phases and elements may have used any of our builds. Put on one zero, their energies agreed within 0.13 meV per atom in nine of ten, but about one magnetic run in fifty ended in another state."}, "notes": ["The hull is built from a list of measured and predicted phases of these elements, in the same method. Most of those were relaxed by a learned potential and then loosely by DFT, which in a few left the potential's cell as it was.", "The formation energy leaves out zero-point energy, which matters with so much hydrogen, and in our tests those of compounds rich in N–H bonds lay 0.06 to 0.19 eV per atom below their measured enthalpies.", "The cohesive energy is relative to free atoms, and not to free molecules.", "An organic compound can lie far above the hull and still keep, since its bonds change only over high barriers.", "The groups are judged by their atoms' distances, and leave out bonds to metals.", "A label such as C1 counts that element's sites, in the structure's order.", "The formation energy is relative to graphite, H₂ molecules, O₂ molecules and N₂ molecules.", "Our list of phases has no other structure of this formula, so none was compared.", "In a crystal of molecules, the gap in r²SCAN+rVV10 was typically 35 to 45% narrower than by G₀W₀ in our tests."], "structure": {"cell": {"a": 5.381, "b": 7.061, "c": 11.262, "alpha": 102.42, "beta": 94.33, "gamma": 99.35}, "sites": [["C", "2i", 0.0133, 0.3134, 0.0738], ["C", "2i", 0.2368, 0.8263, 0.9611], ["C", "2i", 0.2631, 0.5447, 0.2579], ["C", "2i", 0.2671, 0.6003, 0.3849], ["C", "2i", 0.2949, 0.1107, 0.3268], ["C", "2i", 0.3098, 0.2115, 0.5969], ["C", "2i", 0.3168, 0.2617, 0.7234], ["C", "2i", 0.4735, 0.7696, 0.5926], ["C", "2i", 0.4733, 0.6169, 0.2035], ["C", "2i", 0.4794, 0.7204, 0.4579], ["H", "2i", 0.0951, 0.6153, 0.7564], ["H", "2i", 0.1049, 0.5465, 0.4278], ["H", "2i", 0.1231, 0.1667, 0.3502], ["H", "2i", 0.1423, 0.12, 0.5415], ["H", "2i", 0.1571, 0.209, 0.7683], ["H", "2i", 0.2225, 0.963, 0.9321], ["H", "2i", 0.28, 0.8615, 0.0601], ["H", "2i", 0.2704, 0.959, 0.3383], ["H", "2i", 0.3204, 0.1099, 0.2318], ["H", "2i", 0.3909, 0.7644, 0.9191], ["H", "2i", 0.4742, 0.5779, 0.1056], ["O", "2i", 0.1737, 0.3255, 0.0027], ["O", "2i", 0.2799, 0.715, 0.6364], ["N", "2i", 0.0469, 0.4184, 0.1927]], "relaxed_in": "r²SCAN+rVV10", "before_relaxation": {"source": "a measured one from the Crystallography Open Database", "space_group": "P-1", "cell": {"a": 5.506, "b": 7.261, "c": 11.457, "alpha": 103.71, "beta": 93.06, "gamma": 100.53}, "sites": [["C", "2i", 0.0204, 0.3146, 0.0755], ["C", "2i", 0.2279, 0.8196, 0.96], ["C", "2i", 0.2698, 0.5417, 0.2599], ["C", "2i", 0.2706, 0.5979, 0.3856], ["C", "2i", 0.3064, 0.1074, 0.3282], ["C", "2i", 0.3144, 0.2139, 0.5966], ["C", "2i", 0.3181, 0.2668, 0.7223], ["C", "2i", 0.4689, 0.7711, 0.5914], ["C", "2i", 0.4772, 0.6119, 0.2065], ["C", "2i", 0.4782, 0.7194, 0.4574], ["H", "2i", 0.0734, 0.6022, 0.7639], ["H", "2i", 0.1286, 0.553, 0.4223], ["H", "2i", 0.1598, 0.1612, 0.3509], ["H", "2i", 0.1713, 0.133, 0.5483], ["H", "2i", 0.178, 0.2188, 0.7592], ["H", "2i", 0.2237, 0.9393, 0.9352], ["H", "2i", 0.2666, 0.85, 0.0478], ["H", "2i", 0.2825, 0.9746, 0.3373], ["H", "2i", 0.33, 0.1072, 0.244], ["H", "2i", 0.3557, 0.7573, 0.9202], ["H", "2i", 0.4775, 0.5764, 0.1212], ["O", "2i", 0.1784, 0.3274, 0.0057], ["O", "2i", 0.2767, 0.7162, 0.6345], ["N", "2i", 0.0555, 0.415, 0.1948]]}}, "values": {"formation_energy_eV_per_atom": -0.237, "energy_above_hull_meV_per_atom": 146, "cohesive_energy_eV_per_atom": 4.96, "band_gap_eV": 2.67, "gap_is_direct": true, "least_direct_gap_eV": 2.67, "density_g_per_cm3": 1.44, "volume_Å3_per_atom": 8.53, "magnetic_order": "none", "covalent_groups_of_non_metals_per_formula_unit": {"C10H11NO2": 1}, "dimensions_of_bonding": 0, "is_polar": false, "nearest_neighbours_Å": {"H–N": 1.02, "C–H": 1.08, "C–O": 1.23, "C–N": 1.37, "C–C": 1.39}, "neighbours": {"C1": "1 O at 1.23 Å, 1 N at 1.37 Å and 1 C at 1.50 Å", "C2 and C5": "3 H at 1.09 to 1.10 Å and 1 C at 1.50 Å", "C3": "1 N at 1.39 Å and 2 C at 1.40 Å", "C4, C6, C7 and C9": "1 H at 1.08 Å and 2 C at 1.39 to 1.40 Å (C–C–C 119 to 121°)", "C8": "1 O at 1.23 Å and 2 C at 1.49 and 1.50 Å", "C10": "3 C (1 at 1.39, 1 at 1.40 and 1 at 1.49 Å)", "H1": "1 N at 1.02 Å, facing 1 O at 1.92 Å (N–H···O 161°)", "H2, H3, H4, H5, H6, H7, H8, H9, H10 and H11": "1 C at 1.08 to 1.10 Å", "O1 and O2": "1 C at 1.23 Å", "N": "1 H at 1.02 Å and 2 C at 1.37 and 1.39 Å (C–N–C 129°)"}, "lowest_mixture_of_other_formulas": [{"formula": "C", "share_of_atoms": 0.375}, {"formula": "NH3·H2O", "space_group": "Pbca", "share_of_atoms": 0.292, "formation_energy_eV_per_atom": -0.675}, {"formula": "CH4", "space_group": "I-43m", "share_of_atoms": 0.208, "formation_energy_eV_per_atom": -0.258, "structure_is_from": "the Materials Project"}, {"formula": "H2O", "space_group": "R-3", "share_of_atoms": 0.125, "formation_energy_eV_per_atom": -1.067, "structure_is_from": "the Materials Project"}], "energy_above_that_mixture_meV_per_atom": 146}, "measured": ["Measured at 120 K: a = 5.506 Å, b = 7.261 Å, c = 11.457 Å, α = 103.71°, β = 93.06° and γ = 100.53° (Crystal Structure Report Archive 1378, 2009; COD 1520402). The relaxed volume is 5.9% smaller. In the measured cell, the relaxed fractional coordinates put every atom but H within 0.08 Å of its measured place, and every H within 0.22 Å. A measured place of H is often rough, above all where it was found with X-rays, which hardly see H and put it too near the atom that it is bonded to.", "Measured: volume 9.07 Å³/atom (120 K, diffraction)."], "notes_on_the_results": {"notes": ["DFT reaches this structure both by itself and after a learned potential has taken the relaxation's first steps. No distortion of lower symmetry was looked for, except any that an order of spins or orbitals brings, so the crystal may be unstable against one.", "Its volume ends 6% smaller than in the measured structure from which it began. The calculation leaves out thermal and zero-point expansion.", "The strongest bonds, judged by their lengths, form separate C₁₀H₁₁O₂N groups, and the shortest contact between those is H–O at 1.92 Å. Between atoms other than H it is O–N at 2.90 Å.", "No moments survive from a start with parallel spins.", "The band gap is direct, at the zone-boundary point k = (0.5, −0.5, 0.5). The conduction bands are as low at the zone-boundary point k = (0.5, −0.5, 0), to within 0.01 eV. Here k is in the reciprocal axes of the conventional cell."]}, "run_times": {"relaxation_and_ground_state": ["The learned potential PET-MAD, first guess at the structure, which DFT may not use (48 atoms): 25 s on 4 vCPUs (AMD EPYC).", "r²SCAN+rVV10 single point, 2 runs (48 atoms, 24 k-points, spin-polarised): 16 to 19 s each on 16 vCPUs (Intel Xeon).", "r²SCAN+rVV10 relaxation, 5 runs (48 atoms): from 9 s (24 k-points, 2 steps) to 40 s (120 k-points, 2 steps) on 16 vCPUs, summing to 1.9 min.", "r²SCAN+rVV10 single point with band energies, 3 runs (48 atoms, 24 k-points): from 6 s (bands at 15 k-points) to 29 s (bands at 109 k-points) on 16 vCPUs, summing to 47 s.", "Together these used 54 vCPU-minutes."]}}